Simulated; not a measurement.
{"formula": "NbO", "space_group": "Pm-3m", "property": "dilute substitutional solute", "of": {"solute": "Hf", "on_the_site_of": "Nb"}, "method": {"name": "r²SCAN supercell, relaxed in a fixed cell and corrected for its strain", "program": "dft", "known_error": "In pure non-magnetic metals, plain r²SCAN missed 22 measured heats of solution by 0.13 eV on average and up to 0.5, 32 changes of volume by 0.6 Å³ and up to 3.8, with transition metals' the worst, and 18 bindings with a vacancy by 0.07 eV and up to 0.2, and all three heats at saturation were 0.3 to 0.7 eV too high; no compound was checked."}, "notes": ["One atom of Hf took the place of one of Nb in a supercell of 54 atoms that repeats every 9.4 Å, and the atoms were relaxed in the fixed cell."], "structure": {"cell": {"a": 4.217}, "sites": [["Nb", "3c", 0, 0.5, 0.5], ["O", "3d", 0.5, 0, 0]], "relaxed_in": "r²SCAN", "starting_structure": "a measured one from the Crystallography Open Database"}, "values": {"replaces": "Nb", "heat_of_solution_from_its_element_eV": -1.52, "chemical_potential_of_the_replaced_atom_for_that_heat_from_its_element_eV": -0.38, "heat_of_solution_at_saturation_eV": 1.39, "change_of_volume_Å3_per_solute_atom": 2.3, "strongest_binding_with_a_neighbouring_vacancy_that_is_not_rare_at_that_chemical_potential_eV": 0.06, "that_vacancy_is_of": "Nb"}, "ground_state": {"method": "r²SCAN", "program": "dft", "energy_above_hull_meV_per_atom": 0, "magnetic_order": "none"}, "notes_on_the_results": {"notes": ["Its heat of solution on Nb is −1.52 eV, counted from hcp Hf (space group P6_3/mmc), so dissolving it gives off heat. That is for the growth of the host that favours the solute most, with a chemical potential, counted from the element at 0 K, of −0.38 eV for Nb, in equilibrium with solid Nb₂O₃ (structure by analogy). At saturation the heat on Nb is 1.39 eV, with chemical potentials, counted from the elements at 0 K, of −2.53 eV for Hf and 0.00 eV for Nb, in equilibrium with elemental Nb and solid HfO₂ from the Materials Project. The higher the heat at saturation, the less dissolves there. The other elements' sites weren't calculated, and may be cheaper.", "Relaxing moves the nearest atoms: 4 O by 0.02 Å outwards. The Hf stays on the site, and as nearest neighbours has 4 O at 2.13 Å. By the cell's stress and the host's bulk modulus, each atom of Hf would swell the crystal by 2.3 Å³, or 19% of a mean atom's volume. This state has no moments, and no run started with one on the solute.", "Its binding energy with a vacancy of Nb at 2.98 Å is 0.06 eV, so they attract. There the Hf, which is on Nb, moves 0.10 Å towards the empty site. With other neighbours it is −0.37 eV for O at 2.11 Å. Each is counted from the solute and the vacancy in cells of their own, with every cell corrected for its strain. A lone vacancy takes 1.19 eV on Nb and 2.02 eV on O, in the growth for which the heat of solution is given. A kind that takes over 0.3 eV more than the cheapest is rare, and its binding doesn't count.", "No site between the atoms was calculated. Each cell was relaxed again after the Hf, or a lone vacancy's neighbour, had been pushed 0.3 Å off its place, so that no symmetry could hold it. That gained no more than 0.02 eV. A lower form may still have been missed. Zero-point motion and the entropy of vibrations are left out."]}, "run_times": {"this_property": ["Choice of a supercell: 3 s on 16 vCPUs (Intel Xeon).", "r²SCAN single point, 13 runs: from 18 s (6 atoms, 1,944 k-points) to 3.9 min (53 atoms, 6×6×6 k-mesh) on 16 vCPUs (AMD EPYC), summing to 20 min.", "r²SCAN relaxation in a fixed cell, 15 runs (3×3×3 k-mesh): from 22 s (54 atoms, 3 steps) to 58 s (53 atoms, 7 steps) on 16 vCPUs (AMD EPYC), summing to 10 min.", "Together these used 8.0 vCPU-hours.", "Its runs, timed or not, include those on the perfect crystal, but not any shared ones behind its elements' energies and its competing phases."]}}